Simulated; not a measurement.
{"formula": "La0.25Y0.75NbO4", "space_group": "C2/c", "property": "random alloy", "of": {"alloy": "La1-xYxNbO4", "x": 0.75}, "method": {"name": "r²SCAN on a special quasirandom cell of 120 atoms, at 0 K and without the entropy of mixing; the gap is HSE06's without spin–orbit coupling, self-consistent on one k-point, plus what a dense mesh adds in the end members, and with degenerate band edges averaged", "program": "The DFT code, and icet 4.0 for the arrangement", "known_error": "In our tests on 35 oxides of early transition metals to which it gave over 4 eV, HSE06's gap was always wider than the measured one, mostly an edge of absorption, by 1.0 eV on average; in 15 alloys, mostly of tetrahedral semiconductors, its bowing was 0.2 eV off on average."}, "notes": ["A point with no name holds a band edge of an end member, and in the alloy may lie on a valley's slope.", "In our tests two codes' mixing energies differed by up to 1.3 meV per atom, which here would be 0.04 eV in the interaction parameter.", "The distances are means over each shared site's 8 nearest atoms.", "Coordinates of k are in the reciprocal axes of the conventional cell."], "values": {"band_gap_eV": 5.26, "band_gap_with_spin_orbit_eV": 5.26, "gap_type": "indirect", "valence_top_at": "Γ", "conduction_bottom_at": "zone-boundary point k = (0, 1, 0)", "least_direct_gap_eV": 5.37, "gaps_to_the_conduction_edge_at_other_points_eV": {"near k = (0.11, 0.01, 0.38)": 5.28, "near k = (0.01, 0, 0.31)": 5.37, "near k = (0.8, 0, −0.34)": 5.5}, "bowing_at_this_x_eV": 0.1, "end_members_gaps_in_this_structure_eV": {"LaNbO4": 5.37, "YNbO4": 5.24}, "mixing_energy_meV_per_atom": 8.0, "interaction_parameter_eV_per_shared_site": 0.254, "formation_energy_eV_per_atom": -3.445, "density_g_per_cm3": 5.62, "volume_Å3_per_atom": 12.72, "volume_above_vegards_law_percent": 0.0, "mean_nearest_neighbour_distances_Å": {"La–O": 2.47, "Y–O": 2.37}}, "structure": {"cell": {"a": 7.166, "b": 11.132, "c": 5.131, "beta": 131.77}, "sites": [[{"La": 0.25, "Y": 0.75}, "4e", 0, 0.1285, 0.25], ["Nb", "4e", 0, 0.608, 0.25], ["O", "8f", 0.158, 0.291, 0.6618], ["O", "8f", 0.2448, 0.4671, 0.1954]], "relaxed_in": "r²SCAN", "starting_structure": "one between the relaxed LaNbO4 and YNbO4, both begun in the structure of LaNbO4, which is a measured one from the Crystallography Open Database"}, "ground_state": {"method": "r²SCAN", "program": "dft", "energy_above_hull_meV_per_atom": 8}, "notes_on_the_results": {"notes": ["The structure is the supercell's average, in LaNbO4's symmetry, and the atoms lie up to 0.13 Å from its sites. A learned potential took the relaxation's first steps, and DFT finished it.", "The formation energy is relative to double hcp La, hcp Y (ferromagnetic in r²SCAN, unlike the real metal; the moments lower that metal by about 40 meV per Y atom), bcc Nb and O₂ molecules."]}, "run_times": {"this_property": ["r²SCAN single point, 6 runs (12 atoms): from 9 s (80 k-points) to 14 s (288 k-points) on 4 vCPUs, summing to 65 s.", "r²SCAN relaxation, 2 runs (12 atoms): 10 s (60 k-points, 8 steps) and 16 s (75 k-points, 6 steps) on 4 vCPUs.", "r²SCAN relaxation (120 atoms, 2×2×2 k-mesh, 5 steps): 76 s on 16 vCPUs (AMD EPYC).", "r²SCAN single point with band energies, 7 runs (12 atoms): from 6 s (10 k-points, bands at 6 k-points) to 17 s (60 k-points, bands at 119 k-points) on 4 vCPUs, summing to 62 s.", "r²SCAN single point with band energies, 2 runs: 7 s (12 atoms, 75 k-points, bands at 111 k-points) and 48 s (120 atoms, 1 k-point, bands at 10 k-points) on 16 vCPUs (AMD EPYC).", "The learned potential PET-MAD, first guess at the structure, which DFT may not use (12 atoms): 11 s on 4 vCPUs (Intel Xeon).", "The learned potential PET-MAD, relaxations of the shaken end members, with the choice of their supercell (120 atoms): 34 s on 4 vCPUs (Intel Xeon).", "HSE06 single point with band energies, 4 runs (12 atoms, bands at 6 k-points): from 16 s (32 k-points) to 25 s (10 k-points) on 16 vCPUs (AMD EPYC), summing to 75 s.", "icet and the learned potential PET-MAD, search for a special quasirandom structure, and its relaxation to start DFT from (120 atoms): 50 s on 4 vCPUs (Intel Xeon).", "r²SCAN+SOC single point with band energies, 2 runs (12 atoms, 10 k-points, bands at 6 k-points): 11 to 13 s each on 4 vCPUs (AMD EPYC).", "HSE06 single point with unfolded bands (120 atoms, 1 k-point, bands at 6 k-points): 42 min on 16 vCPUs (AMD EPYC).", "Together these used 12 vCPU-hours.", "Its runs, timed or not, include those on its pure end members."]}}